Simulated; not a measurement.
{"formula": "YZrIrO6", "space_group": "P-31c", "property": "Mössbauer parameters", "of": {"nucleus": "193Ir"}, "method": {"name": "r²SCAN", "program": "dft", "known_error": "These runs use the DFT code's usual PAW data, as the ground state did."}, "notes": ["The hyperfine field rests on the calculated magnetic order, leaves out its orbital and dipolar parts, which can be as large, and isn't given as a value. It has hardly been tested at this nucleus, and may be several times off.", "Spin–orbit coupling is left out, which can move the gradients at and beside Ir. In our tests it moved some heavy elements' by next to nothing, and Bi's in Bi₂Se₃ by over half.", "The gradients are those of the magnetic state, whose order, uneven filling of the orbitals or slight distortion can give a site a gradient or an asymmetry that the structure's symmetry forbids.", "The gradient at Ir depends on how its open d shell is filled, which spin–orbit coupling, left out here, can change. In our tests on four salts of Fe with nearly degenerate d orbitals, the splittings were mostly 1.6 to 3 times too large.", "The remaining notes are on the crystal's structure and ground state.", "The magnetic orders were compared without spin–orbit coupling, which is strong on Ir, and can change which is lowest.", "r²SCAN can choose the wrong magnetic order, or give one to a crystal that really has none."], "caution": "The crystal's structure or ground state is in some doubt; see the notes after the results.", "structure": {"cell": {"a": 5.265, "c": 9.784}, "sites": [["Y", "2b", 0, 0, 0], ["Zr", "2c", "1/3", "2/3", 0.25], ["Ir", "2d", "2/3", "1/3", 0.25], ["O", "12i", 0.0187, 0.3609, 0.6371]], "relaxed_in": "r²SCAN", "starting_structure": "a calculated one from the Alexandria database"}, "values": {"sites": {"Ir": {"isomer_shift_mm_per_s": -0.19, "quadrupole_splitting_mm_per_s": 3.07, "Vzz_1e21_V_per_m2": 19.7, "asymmetry": 0.25, "Vzz_axis": "towards a neighbouring O", "contact_hyperfine_field_T": null}}}, "ground_state": {"method": "r²SCAN", "program": "dft", "energy_above_hull_meV_per_atom": 103, "magnetic_order": "antiferromagnetic"}, "notes_on_the_results": {"notes": ["The parameters are for atoms at rest. Velocities are for the γ ray of 73 keV. The splitting has the sign of eQVzz, for the ground level's tabulated quadrupole moment Q of +751 mb (Stone, IAEA, INDC(NDS)-0833, 2021).", "At Ir the calculation gives a contact hyperfine field of size 61.8 T.", "By Löwdin's projections in the DFT code, Ir's d orbitals hold 6.75 electrons, and dxy + dx²−y² − (dxz + dyz)/2 − dz² is +0.43, with z along the axis of Vzz. These counts move charge from anions to cations, so they compare only between sites with like neighbours, and to about 0.03 electron. A positive imbalance makes Vzz more positive, but uneven p orbitals, which aren't counted, often outweigh it.", "The isomer shift is against Ir metal, from the density at the nucleus by a straight line that is fitted to the measured shifts of 7 sites. So few sites make the known error itself unsure, and five of them are complex ions, which we calculated in salts of our own choice.", "The remaining notes are on the crystal's structure and ground state.", "A distortion to a lower symmetry strains the crystal by up to 0.7% and shifts atoms by up to 0.08 Å, which is averaged out in the structure that is given.", "Without a U, the gap in r²SCAN of a compound with moments on an open d shell can be several times too narrow.", "By the formula's charges, its Ir has four 5d electrons, and in an octahedron spin–orbit coupling usually leaves such an ion with no moment (J = 0). So the real crystal may well have no moments on Ir, and no order of them. In our tests K₂OsBr₆ and Ba₂YIrO₆ kept their moments even with the coupling, though both are really non-magnetic (Warzanowski et al., doi:10.1103/PhysRevB.108.125120, 2023; and Hammerath et al., arXiv:1707.06027, 2017)."]}, "run_times": {"this_property": ["r²SCAN single point with electric field gradients (18 atoms, 160 k-points, spin-polarised): 1.7 min on 4 vCPUs (Intel Xeon).", "r²SCAN single point (18 atoms, 160 k-points, spin-polarised): 43 s on 16 vCPUs (AMD EPYC).", "Together these used 18 vCPU-minutes."]}}